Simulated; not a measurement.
{"fragment": "CH3C(C)CH3", "formula": "C4H6", "face": "Rh(111)", "about": "Part of a network of reactions for the thermal atomic layer deposition of Rh on itself. The slab was cut from the crystal at rev-vdW-DF2's lattice (a = 3.811 Å), and is 6.6 Å thick, with its lowest 50% of atoms held. In rev-vdW-DF2's tests of this slab with Cl, CO and an adatom, a finer k-mesh than the energies' moved an energy of adsorption by up to 0.01 eV (0.6%), a wider cell (where the site was the same) by 0.04 eV (2.1%), and more held layers by 0.06 eV (3.0%), where the percentages are of those energies' mean size. The clean slab has no moment in rev-vdW-DF2, but r²SCAN+rVV10 has a magnetic state that is 3 meV an atom lower, which isn't used.", "method": "Plane-wave PAW DFT. rev-vdW-DF2 made the structures and vibrations, from starts that learned potentials proposed, and r²SCAN+rVV10, optB88-vdW and RPBE are single points on those structures. optB88-vdW is close kin to rev-vdW-DF2, so their agreement shows little, and RPBE has no dispersion, so it binds large fragments too weakly. A star marks what is adsorbed. Each fragment is alone in its cell on a clean face, where a film that grows is crowded and rough. Energies are electronic, with no zero-point energy unless they say so. The slab is Rh64, with its lowest 32 atoms held, in a cell of 1.01 nm² by 22.5 Å, with a dipole correction. Its k-mesh is 2×2 shifted for structures and 3×3 shifted for energies, which are extrapolated from a Gaussian smearing of 0.2 eV. Each energy had a search for lower electronic states. rev-vdW-DF2's also tested for a magnet, and the other methods have spin only where it found one. Free molecules and solids were relaxed in rev-vdW-DF2 too, in cells and meshes of their own, and each method has one cutoff for them and the slab. Atoms count as bonded within 1.22 times the sum of their covalent radii plus 0.1 Å, and hollows of different stacking aren't told apart. Wavenumbers are with the slab held still, so by the reduced mass the stretch of a bond to one of its atoms is too low, by up to about half where that atom is much the lighter.", "search": "The learned potential PET-MAD relaxed 112 starts, which were made by docking it at random sites. It then tried 64 changes to the lowest. Another learned potential relaxed 144 more starts. DFT relaxed 2 of the proposed structures.", "known_errors": ["Against 9 binding energies of H, O and small molecules on Ru, Rh and Ir, derived from measurements, the mean absolute error was 0.33 eV (29% of the mean size) in rev-vdW-DF2, 0.49 (43%) in r²SCAN+rVV10, 0.33 (29%) in optB88-vdW and 0.29 (25%) in RPBE. In rev-vdW-DF2, all of them were too strong. RPBE's error is mostly that of NH₃ and two alkanes, which it binds too weakly or not at all. In rev-vdW-DF2, 7 differences between them of over 0.2 eV (0.61 on average) were 25% off, and 100% had the right sign. So rev-vdW-DF2 missed our pass mark (0.2 eV and 25%, with differences under 50% off and 85% right in sign). Trends between faces are barely tested. No measured case had a halogen, a precursor or a large ligand, or was on Mo or a compound.", "A random 75 early fragments were searched again, about three times as hard and from another seed. In rev-vdW-DF2 that found a state over 0.1 eV lower (3% of a mean formation energy) in 6 of them, by at most 0.8 eV. The larger ones among them had had about 50 to 65 starts on PET-MAD, where later ones have 112."], "formation_energy_eV": {"reaction": "4 CH4(g) → CH3C(C)CH3* + 5 H2(g)", "rev-vdW-DF2": 2.38, "r²SCAN+rVV10": 2.59, "optB88-vdW": 2.42, "RPBE": 3.81, "range": "1.43 eV, 51% of their mean size (0.21 eV without RPBE)", "signs": "agree"}, "in_rev-vdW-DF2": {"bonded": "C to 3 Rh; C to 1 Rh", "bonds_to_the_slab_Å": {"C1–Rh(s)": [1.97, 1.98, 2.04], "C2–Rh(s)": [2.3]}, "own_bonds_Å": {"C1–C2": 1.41, "C2–C3": 1.51, "C2–C7": 1.51}, "bader_charge_e": -0.23, "bader_charges_e": {"C1": -0.34, "C2": -0.03, "C3": 0.03, "C7": 0.03}, "work_function_eV": {"clean": 5.43, "with_it": 4.75}, "d_band_centre_of_the_bonded_atoms_when_clean_eV": -1.77, "largest_move_of_a_slab_atom_Å": 0.11, "wavenumbers_cm-1": "87 103 130 194 221 235 283 368 416 525 578 821 913 946 1023 1026 1161 1322 1334 1356 1392 1403 1413 1436 2894 2897 2947 2950 2992 2994", "poses_and_their_eV_above_it_on_the_structures_mesh": [["C to 3 Rh; C to 1 Rh", 0.0], ["C to 3 Rh; C to 1 Rh", 0.05]], "structure_Å": "C1 0.00 0.00 1.27; C2 -0.01 0.98 2.29; C3 -1.28 1.32 3.03; H4 -1.31 2.39 3.27; H5 -2.18 1.04 2.46; H6 -1.30 0.77 3.99; C7 1.26 1.34 3.03; H8 1.28 2.41 3.27; H9 2.16 1.07 2.46; H10 1.29 0.78 3.99; Rh(s) -1.39 -0.76 0.09; Rh(s) 1.38 -0.76 0.09; Rh(s) -0.01 1.66 0.09"}, "run_times": ["a search for a fragment's poses with the learned potential PET-MAD (74 atoms): 444 s on 16 vCPUs (AMD EPYC).", "relaxations with a learned potential, and not DFT (74 atoms): 21 s on one shared H100.", "rev-vdW-DF2 relaxation of a slab, 3 runs (64 to 74 atoms): 27 to 108 s each on 16 vCPUs (AMD EPYC).", "rev-vdW-DF2 single point on a slab, with a search for lower electronic states, 3 runs (64 to 74 atoms): 21 to 355 s each on 16 vCPUs (AMD EPYC).", "r²SCAN+rVV10 single point on a slab, with a search for lower electronic states, 2 runs (64 to 74 atoms): 103 to 202 s each on 16 vCPUs (AMD EPYC).", "optB88-vdW single point on a slab, with a search for lower electronic states, 2 runs (64 to 74 atoms): 43 to 61 s each on 16 vCPUs (AMD EPYC).", "RPBE single point on a slab, with a search for lower electronic states, 2 runs (64 to 74 atoms): 26 to 71 s each on 16 vCPUs (AMD EPYC).", "rev-vdW-DF2 force constants of an adsorbate by finite differences in the DFT code, 2 runs (74 atoms): 530 to 624 s each on 16 vCPUs (AMD EPYC)."]}